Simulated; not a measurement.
{"formula": "Ti2CSe", "space_group": "P6_3/mmc", "property": "optical response and colour of a metal", "method": {"name": "r²SCAN", "program": "dft", "known_error": "In our tests on 21 metals, its reflectance near 633 nm missed the measured one by 4 percentage points in the median, but by 19 to 28 in copper, TiN and AuAl₂, and in an earlier test by 38 in VN."}, "notes": ["The spectrum is that of independent particles, without local fields or spin–orbit coupling. The free electrons' damping isn't calculated, but taken as 0.1 eV. The transitions between bands are smeared by 0.1 eV, and their lifetimes, which would smooth peaks and dips, are left out.", "A reflectance is a flat surface's at normal incidence, and the colour is that of its mirror reflection in daylight. They and ε are means over polarisations. The film is free-standing and has that mean ε, and the sunlight is AM1.5G. The sphere is far smaller than the wavelength, and a value for a range is a mean over photon energy. The dip is the lowest clear local minimum from 390 to 750 nm, and its place is only rough.", "The lowest plasmon is taken as the first energy at which ε₁ rises through zero with an ε₂ under 2, or under 5 if that zero is sharp. The strongest peak of energy loss can lie far higher. Over 8 eV ε₁ often grazes zero, so the plasmon can be many eV wide, and another zero could have counted. Its energy hasn't been tested against measurement."], "values": {"unscreened_plasma_energy_of_free_electrons_eV": 2.7, "least_unscreened_plasma_energy_over_polarisations_eV": 2.47, "polarisation_of_plasmon_and_onset": "across c", "lowest_plasmon_eV": 9.08, "interband_onset_eV": null, "reflectance_percent": {"450 nm": 32, "550 nm": 41, "633 nm": 47, "650 nm": 48}, "permittivity_at_633_nm": {"ε1": 1.4, "ε2": 13}, "dip_in_reflectance": {"wavelength_nm": 440, "reflectance_percent": 32}, "interband_ε2": {"0.5 eV": 58, "0.75 eV": 46, "1 eV": 37, "1.25 eV": 28, "1.5 eV": 17, "2 eV": 13, "3 eV": 8.7, "5 eV": 13}, "colour_CIELAB": {"L*": 70, "a*": 2, "b*": 11, "C*": 11}, "sunlight_absorbed_by_an_opaque_piece_percent": 49, "daylight_through_a_10_nm_film_percent": 37, "width_of_hyperbolic_range_eV": 0.0, "absorption_of_a_small_sphere_in_water_um2_per_um3": {"400 to 700 nm": 17, "700 to 1350 nm": 6.5}, "mean_interband_ε2_from_800_to_2500_nm": 36}, "structure": {"cell": {"a": 3.264, "c": 11.636}, "sites": [["Ti", "4f", "1/3", "2/3", 0.5933], ["C", "2a", 0, 0, 0], ["Se", "2c", "1/3", "2/3", 0.25]], "relaxed_in": "r²SCAN", "starting_structure": "a calculated one, made by putting other elements into a structure from the Materials Project or the Crystallography Open Database and relaxing it with the learned potential PET-OMat"}, "ground_state": {"method": "r²SCAN", "program": "dft", "energy_above_hull_meV_per_atom": 0, "magnetic_order": "none"}, "notes_on_the_results": {"notes": ["The free electrons' plasma energy is 2.70 eV (2.8 across c and 2.5 along c). The plasmon is given for light polarised across c, where the crystal conducts best. That polarisation's ε₁ first rises through zero at 2.17 eV, but with an ε₂ of 8.9 that is too damped to count as a plasmon. The lowest zero that is sharp, or has little loss, is the plasmon at 9.08 eV.", "Up to 8 eV, the mean ε₂ of the transitions between bands has a local peak of 15 at 4.8 eV. For light polarised across c, the ε₂ of the transitions between bands is already over 1 at 0.3 eV, the lowest energy that is looked at, so no onset is given. A clear window, in which it stays under 1 just above the plasmon, is looked for only where the plasmon lies under 5 eV.", "At 633 nm, by axis, ε is −1.7 + 11i across c and 7.6 + 18i along c.", "Between 0.5 and 5 eV, a small sphere of it in water absorbs with its most prominent peak at 2.40 eV, where its cross-section for each volume is 20 μm² per μm³ and ε is 1.7 + 7.4i for the polarisation that absorbs most. By 5 eV that cross-section has risen further, to 40. The sphere's plasmon needs ε₁ near −3.5 and a small ε₂.", "From 0.38 eV to 2.16 eV, ε₁ is negative for one polarisation and positive for another, and that is the widest of several such stretches. But to count as hyperbolic it has to be larger in size than ε₂ in both, and no such range is 0.05 eV wide. Within that stretch it comes nearest at 1.66 eV, where ε is −4.9 + 13i across c and 6.1 + 17i along c."]}, "run_times": {"this_property": ["r²SCAN single point with independent-particle optics (8 atoms, 676 k-points, 55 empty bands): 19 min on 4 vCPUs (AMD EPYC)."]}}